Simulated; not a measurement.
{"formula": "TbRh3B", "space_group": "Pm-3m", "property": "magnetic ground state among collinear orders", "method": {"name": "r²SCAN", "program": "our DFT code", "known_error": "On metals with no moment on V to Ni or in an f shell in our tests, it told rightly whether a magnet has a net moment or is an antiferromagnet in 4 of 7, gave moments to 7 of 18 that have no magnetic order, and made weak magnets' moments several times too large. Its competing phases and elements may have used one too. Put on one zero, their energies agreed within 0.13 meV per atom in nine of ten, but about one magnetic run in fifty ended in another state."}, "notes": ["The moments are spins alone, and a site's is that within a sphere whose radius is about 0.4 of its atom's shortest bond.", "The polarisation is averaged over about 0.1 eV.", "Tb is calculated as trivalent, with its 4f electrons held in the core, so their moment and levels are left out. Its PAW file is pslibrary's, regenerated with an added f projector that was set by agreement with VASP."], "caution": "Some of these results are doubtful; see the notes after them.", "structure": {"cell": {"a": 4.175}, "sites": [["Tb", "1a", 0, 0, 0], ["Rh", "3c", 0, 0.5, 0.5], ["B", "1b", 0.5, 0.5, 0.5]], "relaxed_in": "r²SCAN", "starting_structure": "a measured one from the Crystallography Open Database"}, "values": {"magnetic_order_without_4f_moments": "ferromagnetic", "kind_of_order_is_decided_in_this_method": false, "net_moment_without_4f_moments_μB_per_formula_unit": 0.53, "magnetisation_without_4f_moments_T": 0.085, "site_moments_without_4f_moments_μB": {"Rh": 0.19}, "spin_polarisation_at_fermi_level_percent_without_4f_moments": 0, "list_of_orders": [{"order": "parallel spins", "energy_meV_per_magnetic_atom": 0}, {"order": "no moments", "energy_meV_per_magnetic_atom": 1.7}]}, "measured": ["The measured magnetic order is ferromagnetic, at 2 K, by magnetisation measurements, on a polycrystal (Joshi et al., arXiv:0909.0460, 2009). The calculation holds the 4f electrons of Tb in the core, and so leaves out their moments.", "A real order can be non-collinear, or repeat over a longer distance than any of the few arrangements that are calculated."], "ground_state": {"method": "r²SCAN", "program": "our DFT code", "energy_above_hull_meV_per_atom": 0}, "notes_on_the_results": {"notes": ["By their coarse meshes of k-points, the list's energies can be several meV off.", "The magnetic order is undecided, since the lowest states are too close to rank with confidence. One of them has no moments, and the values are for another. DFT often gives a metal weak moments, outside its 4f shells, that the real one lacks, so this one's may not be real.", "This is the lowest state found from six collinear starts. The list's distances and energies, per Rh, are from rougher runs with fewer k-points, on the structure relaxed from parallel spins. With the full k-points, and relaxed only where that promised a gain, the best other state lies 2.1 meV per Rh higher."]}}